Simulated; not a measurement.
{"formula": "InVO4", "space_group": "Cmcm", "property": "point defect", "of": {"defect": "N on O's site", "site": ["O", "8g", 0.2431, 0.9752, 0.25]}, "method": {"name": "r²SCAN supercell at one k-point, searched from several starting structures in PBEsol, corrected for its size, and set against HSE06's band edges", "program": "VASP 6.6.1, with our DFT code for the band edges and the permittivity, and pydefect 0.10.1 for the correction", "known_error": "Twenty-four acceptors' levels were 0.26 eV from measured ones on average, and mostly too deep; formation energies were 0.5 eV off for Schottky and Frenkel pairs, nearly all in halides, and a like calculation of neutral oxygen vacancies was 0.8 eV off."}, "notes": ["N₂ and O₂ are taken as no richer than at 1000 K and 1 bar, and all else is at 0 K.", "Each charge's spin was chosen in PBEsol, at a k-point that splits degenerate levels, so a higher one may be the true one. Only the nearest neighbours are listed, so longer bonds may be left out. In such a compound of V, HSE06's gap may be too wide as well as too narrow, and the levels' depths err with it. The edges' error also passes into the formation energies of charged states, and of those with a shallow or localised carrier.", "The remaining notes are on the crystal's structure and ground state.", "In our tests on thirteen oxides of pentavalent V, the gap in r²SCAN was from 13% narrower than the measured one to 30% wider, and more often wider."], "caution": "Some of these results are doubtful; see the notes after them.", "structure": {"cell": {"a": 5.745, "b": 8.523, "c": 6.645}, "sites": [["In", "4a", 0, 0, 0], ["V", "4c", 0, 0.3599, 0.25], ["O", "8f", 0, 0.248, 0.0458], ["O", "8g", 0.2431, 0.9752, 0.25]], "relaxed_in": "r²SCAN", "starting_structure": "a measured one from the Crystallography Open Database"}, "values": {"host_band_gap_eV": 4.71, "stable_charges": [1, 0, -1], "transition_levels": [{"charges": "+1/0", "above_valence_band_eV": 0.86, "below_conduction_band_eV": 3.84}, {"charges": "0/-1", "above_valence_band_eV": 2.29, "below_conduction_band_eV": 2.42}], "formation_energy_with_fermi_level_at_valence_band_top_eV": {"+1": 2.62, "0": 3.48, "-1": 5.78}, "formation_energy_with_fermi_level_in_mid_gap_eV": 3.42, "growth_for_these_energies": {"favours_the_defect": "most", "chemical_potentials_from_elements_at_0_K_eV": {"N": -1.03, "O": -2.26}, "in_equilibrium_with": ["N₂ gas at 1000 K and 1 bar", "solid In₂O₃ from the Materials Project", "solid V₅O₉"]}, "unpaired_electrons": {"+1": 2, "0": 1, "-1": 0}, "capture_of_a_carrier": {"charge_before": 0, "captures": "electron", "zero_phonon_line_eV": 2.42, "relaxation_energy_eV": 0.83, "mean_phonon_energy_meV": 70, "huang_rhys_factor": 11.8, "classical_barrier_to_nonradiative_capture_eV": 0.76, "emission_peak_if_radiative_eV": 1.59, "emission_width_at_300_K_eV": 0.61}}, "ground_state": {"method": "r²SCAN", "program": "our DFT code", "energy_above_hull_meV_per_atom": 0, "magnetic_order": "none"}, "notes_on_the_results": {"notes": ["Charges from +1 to −1 were calculated, in a supercell of 72 atoms whose images lie 9.6 Å apart. There, at one mean-value k-point, away from Γ, VASP relaxed eight defect structures with PBEsol, and then, with r²SCAN, the best at each charge that the defect held. A relaxation stops, often at its first step in the second functional, once it is predicted to gain under 4 meV more in the first or 8 meV in the second, and that gain is counted. One that runs out of steps may have up to 50 meV left. The size correction (after Kumagai and Oba) uses a static permittivity of 7.9 to 10.8 by axis. Of two sites it is on the one that is lowest at a charge of −1, by 0.27 eV in PBEsol. Its other charges were started only there, and on another site its levels may differ.", "Aligned by the mean electrostatic potential, HSE06's valence-band top lies 0.67 eV below r²SCAN's, and its conduction-band bottom 0.47 eV above r²SCAN's, whose gap is 3.57 eV with the supercell's settings. Unless it is said below, a deep level stays put while those edges move, so its depth changes by that edge's shift.", "At a charge of −1, it has 1 V at 1.74 Å and 2 In at 2.13 Å, where O had 1 V at 1.77 Å and 2 In at 2.18 Å. At a charge of 0, with one unpaired electron and 70% of the atoms' spin on one N, it has 1 V at 1.85 Å and 2 In at 2.19 Å, where O had 1 V at 1.77 Å and 2 In at 2.18 Å. At a charge of +1, with two unpaired electrons and 59% of the atoms' spin on one N, it has 1 V at 1.91 Å, where O had 1 V at 1.77 Å.", "At a charge of 0 the defect can capture an electron from the conduction-band bottom, which frees 2.42 eV. The atoms then move, by 2.3 amu^½ Å in mass-weighted distance, and give 0.83 eV to phonons, so the emission peaks at 1.59 eV. Of that relaxation, 0.28 eV is the correction for the cell's size, mostly for the ions' polarisation beyond it. The motion and its forces are only those within the cell. By the forces that set off that motion, the phonons' mean energy is 70 meV, and so the Huang–Rhys factor is 12. That makes the band 0.57 eV wide at half its height in the cold, and 0.61 eV at 300 K. The two states' parabolas cross 0.76 eV up, which is the classical barrier to capture without light. Any error in HSE06's gap passes into these energies. Stiff modes rule the phonons' mean energy, so the Huang–Rhys factor is a lower bound. The electron is taken from its band's edge, though by this method it first traps itself in this crystal, by 0.50 eV, which would lower the zero-phonon line by as much. In our tests in GaN, this method's emission peaks were 0.15 to 0.9 eV too low."]}, "run_times": {"this_property": ["Our DFT code, r²SCAN single point (12 atoms, 60 k-points): 9 s on 4 vCPUs (Intel Xeon Platinum 8375C).", "Our DFT code, HSE06 single point with band energies (12 atoms, 45 k-points, bands at 1 k-point): 47 s on 16 vCPUs (Intel Xeon).", "Our DFT code, r²SCAN single point with band energies (12 atoms, 180 k-points, bands at 4 k-points): 18 s on 4 vCPUs (Intel Xeon).", "Our DFT code, r²SCAN DFPT Γ-point phonons, permittivity and Born charges with their ground state (12 atoms, 60 k-points, further k-points of its own for the field's response): 28 s on 16 vCPUs (AMD EPYC).", "pydefect, finite-size charge corrections, 10 runs: 2 to 3 s each on 4 vCPUs (AMD EPYC), summing to 26 s.", "Its runs, timed or not, include those on the perfect crystal, and any on an element, but not those behind its hull of competing phases."]}}